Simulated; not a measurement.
{"subject": "Diffusion of one Mg adatom at a close-packed step of Rh(100)", "series": ["Adatoms at a close-packed step of Rh(100), in which the adatom changes", "Mg adatoms at a close-packed step of metals' fcc (100) faces, in which the substrate's metal changes"], "substrate": "The cell has Rh₈₀ and one adatom, in 10.69 × 12.25 Å at 84°, and is 23.4 Å high. It was cut from the fcc crystal (a = 3.780 Å in PBEsol), with close-packed rows along x, and its lowest 40 atoms are held. The slab is the vicinal (9 1 1) face, whose straight steps have no kinks and lie only four or five rows apart. The clean slab was relaxed in each semilocal method, also from one random shake, which found nothing lower by over 0.02 eV. No other reconstruction was tried, whatever the real face does.", "method": {"PBEsol": "Plane-wave PAW in the DFT code, with a cutoff of 420 eV (the middle of a smooth one), 3 × 3 k-points centred on Γ, Gaussian smearing of 0.15 eV extrapolated to zero, and a dipole correction. Sites and saddles were run without spin, unless a test of each found a lower magnetic state. Each site and saddle is converged to 0.03 eV/Å on DFT's own forces, and each saddle's DFT curvature along its path is negative or nearly zero, unless a doubt says otherwise. Forces had an SCF tolerance of 1e-6 eV an atom, which is looser than the default. Each energy had the default, and the program's search for lower electronic states. In a magnetic slab that search keeps the order of the slab's moments.", "r²SCAN+rVV10": "Converged in the same way at its own lattice constant (+0.2%), with a cutoff of 450 eV. Its points began at PBEsol's, and it had no search of its own for other sites or paths.", "RPBE": "Converged in the same way at its own lattice constant (+1.9%), with a cutoff of 420 eV. Its points began at PBEsol's, and it had no search of its own for other sites or paths.", "search": "The learned potential PET-MAD-S v1.6.0 and then PET-OMAD-S v1.0.0, corrected to this case's 25 PBEsol points, proposed the structures. From 23 unlike places it found 4 sites and traced 6 paths between sites, and 1 exchange with one surface atom, of which DFT followed the lowest if it came within about 0.6 eV of the hops. Every energy here is DFT's, but which sites a saddle joins, and the stability of each point in other directions, rest on that corrected potential. An exchange that DFT didn't follow can still end far below the adatom's lowest site.", "left_out": "The energies have no zero-point or thermal part, and no spin–orbit coupling. The cell is neutral, and the surface has no defects but those named."}, "known_errors": ["Against 5 measured barriers along steps, r²SCAN+rVV10's median error is 35% (0.27 eV), and against 10 measured Ehrlich–Schwoebel barriers it is 0.15 eV (120% of their mean size), with 0.68 eV the worst. PBEsol's are 39% and 136%, and RPBE's 30% and 98%. Always guessing the median measured value would err by 18% and 0.05 eV (44%), so both miss our marks. It was noticed afterwards that one measured descent probably counts from a trap at the step's brink. Counted so, r²SCAN+rVV10's median error falls to 0.10 eV (85%), which still misses. Real steps have kinks, at which descent can be easier. On flat faces, mostly of metals, r²SCAN+rVV10's barriers have a median error of 26% against 87 measurements, which misses our mark of 20%.", "Against 26 measured adsorption energies of metal atoms, nearly all on metals, r²SCAN+rVV10's median error is 26% (0.53 eV; always guessing the measured median gives 15%), and it binds too strongly in 21. That misses our mark of 10%.", "A harder search from other starts, begun on another potential, was made for 7 random cases of this sort (1 slower one had not ended, and may do worse). It changed none of 27 barriers by over 0.03 eV, and 1 more had a value in only one of the searches. Rearranged structures are only met by chance, and it met one over 0.1 eV below the usual search's lowest in none of those cases.", "In 4 random cases at steps, one more layer with a finer k-mesh and more vacuum changed barriers by a mean of 0.02 eV (4% of their mean size) and at most 0.05 eV, and adsorption energies by a mean of 0.01 eV (1% or less of their mean size) and at most 0.01 eV. It changed one case's Ehrlich–Schwoebel barriers by more, from +0.09 to -0.06 eV by a hop, and from -0.07 to -0.16 by exchange. Wider terraces weren't tried. "], "meanings": "An adsorption energy is from the clean slab and the free atom, and is negative where the atom binds. The terrace's hop runs along the step, between the first and second rows behind the edge's own. A barrier for descending counts from the lowest site at the brink, or from the terrace's if the brink has none. An Ehrlich–Schwoebel barrier is the descent's saddle less that of the terrace's hop. In an exchange the adatom takes the place of an atom of the edge, and pushes it out to the step's foot. Exchange on the terrace and along the foot isn't covered, though on some (100) faces it is the terrace's easier move.", "doubts": ["Some of these results are doubtful; see the notes after them."], "energies_eV": {"barrier for hopping on the terrace": {"PBEsol": 0.53, "r²SCAN+rVV10": 0.544, "RPBE": 0.497}, "barrier for hopping along the step's foot": {"PBEsol": 0.347, "r²SCAN+rVV10": 0.37, "RPBE": 0.331}, "barrier for descending by a hop": {"PBEsol": 0.919, "r²SCAN+rVV10": 0.964, "RPBE": 0.83}, "Ehrlich–Schwoebel barrier, by a hop": {"PBEsol": 0.476, "r²SCAN+rVV10": 0.525, "RPBE": 0.407}, "energy at the step's foot, from the terrace": {"PBEsol": -0.432, "r²SCAN+rVV10": -0.417, "RPBE": -0.386}, "adsorption energy at the step's foot": {"PBEsol": -3.615, "r²SCAN+rVV10": -3.733, "RPBE": -2.889}}, "agreement_between_methods": ["The barrier for hopping along the step's foot spans 0.039 eV among these 3 methods, or 11% of their mean size.", "The adsorption energy at the step's foot spans 0.844 eV among these 3 methods, or 25% of their mean size.", "They agree on the sign of each energy that more than one of them gives."], "rates_per_second": {"about": "At 25, 100, 250 and 400 °C, for crossing one copy of that saddle from the site that its barrier counts from, by transition-state theory with no tunnelling or recrossing. Every method takes PBEsol's prefactors, which treat the adatom alone, on a held slab, as a quantum harmonic oscillator. The prefactors haven't been checked against measurements, and an error of 0.1 eV in a barrier changes a rate 49-fold at 25 °C and 5.6-fold at 400 °C.", "hopping on the terrace": {"prefactor": "4.8e12, 4.8e12, 4.8e12, 4.8e12 (from vibrations of 4.9, 5.0 and 8.0 THz at the site, and 4.8 and 8.6 THz across the saddle)", "PBEsol": "5.3e3, 3.3e5, 3.8e7, 5.1e8", "r²SCAN+rVV10": "3.1e3, 2.2e5, 2.8e7, 4.0e8", "RPBE": "1.9e4, 9.3e5, 7.8e7, 9.1e8", "fastest_over_slowest": "6.2, 4.3, 2.8, 2.2"}, "hopping along the step's foot": {"prefactor": "4.8e12, 4.7e12, 4.7e12, 4.7e12 (from vibrations of 4.3, 5.9 and 7.7 THz at the site, and 5.0 and 8.4 THz across the saddle)", "PBEsol": "6.5e6, 9.8e7, 2.1e9, 1.2e10", "r²SCAN+rVV10": "2.7e6, 4.8e7, 1.3e9, 8.0e9", "RPBE": "1.2e7, 1.6e8, 3.1e9, 1.6e10", "fastest_over_slowest": "4.6, 3.4, 2.4, 2"}, "descending by a hop": {"prefactor": "5.8e12, 5.7e12, 5.7e12, 5.6e12 (from vibrations of 4.9, 4.9 and 8.0 THz at the site, and 4.3 and 7.9 THz across the saddle)", "PBEsol": "1.7e-3, 2.2e0, 8.0e3, 7.4e5", "r²SCAN+rVV10": "2.9e-4, 5.5e-1, 2.9e3, 3.4e5", "RPBE": "5.4e-2, 3.5e1, 5.7e4, 3.5e6", "fastest_over_slowest": "1.8e2, 65, 20, 10"}}, "sites_and_saddles_in_PBEsol": {"terrace site": {"nearest_neighbours_A": "3 Rh at 2.64, 1 Rh at 2.65", "distance_beyond_the_edge's_row_A": -3.95, "height_over_the_edge's_row_A": 1.89, "most_displaced_atom_of_the_slab": "Rh, by 0.03 Å", "adatom's_Bader_charge_e": 1.29, "adatom's_Hirshfeld_moment_muB": 0.0, "change_in_the_work_function_eV": -0.61, "atoms_around_the_adatom_A": "Mg 0.00 0.00 0.00; Rh -1.35 -1.07 -2.00; Rh 1.36 -1.07 -2.00; Rh -1.35 1.61 -1.60; Rh 1.36 1.61 -1.60; Rh 0.00 0.52 -3.58"}, "saddle on the terrace": {"energy_over_the_terrace_site_eV": 0.53, "nearest_neighbours_A": "2 Rh at 2.50", "distance_beyond_the_edge's_row_A": -3.94, "height_over_the_edge's_row_A": 2.12, "most_displaced_atom_of_the_slab": "Rh, by 0.05 Å", "adatom's_Bader_charge_e": 1.17, "adatom's_Hirshfeld_moment_muB": 0.0, "change_in_the_work_function_eV": -0.75, "adatom's_rough_share_of_the_motion_along_the_path": 0.98, "atoms_around_the_adatom_A": "Mg 0.00 0.00 0.00; Rh 0.00 -1.05 -2.27; Rh 0.00 1.66 -1.87; Rh -2.67 -1.02 -2.21; Rh 2.67 -1.02 -2.21; Rh -2.67 1.61 -1.83; Rh 2.67 1.61 -1.83; Rh -1.34 0.55 -3.83; Rh 1.34 0.55 -3.83"}, "site at the brink": {"energy_over_the_terrace_site_eV": 0.087, "nearest_neighbours_A": "1 Rh at 2.63, 1 Rh at 2.64, 2 Rh at 2.66", "distance_beyond_the_edge's_row_A": -1.29, "height_over_the_edge's_row_A": 1.87, "most_displaced_atom_of_the_slab": "Rh, by 0.04 Å", "adatom's_Bader_charge_e": 1.27, "adatom's_Hirshfeld_moment_muB": 0.0, "change_in_the_work_function_eV": -0.65, "atoms_around_the_adatom_A": "Mg 0.00 0.00 0.00; Rh 1.35 -1.06 -2.00; Rh -1.36 -1.06 -2.00; Rh 1.34 1.60 -1.64; Rh -1.36 1.60 -1.64; Rh -0.01 0.54 -3.59"}, "saddle of the descent by a hop": {"energy_over_the_terrace_site_eV": 1.006, "nearest_neighbours_A": "2 Rh at 2.53", "distance_beyond_the_edge's_row_A": 0.83, "height_over_the_edge's_row_A": 1.96, "most_displaced_atom_of_the_slab": "Rh, by 0.04 Å", "adatom's_Bader_charge_e": 1.05, "adatom's_Hirshfeld_moment_muB": 0.0, "change_in_the_work_function_eV": -0.82, "adatom's_rough_share_of_the_motion_along_the_path": 0.99, "atoms_around_the_adatom_A": "Mg 0.00 0.00 0.00; Rh -1.37 -0.49 -2.07; Rh 1.37 -0.49 -2.07; Rh 0.00 1.15 -3.51; Rh 1.34 -3.12 -2.42; Rh -1.34 -3.12 -2.42"}, "site at the step's foot": {"energy_over_the_terrace_site_eV": -0.432, "nearest_neighbours_A": "2 Rh at 2.67, 2 Rh at 2.71, 1 Rh at 2.74", "distance_beyond_the_edge's_row_A": 2.73, "height_over_the_edge's_row_A": 0.14, "most_displaced_atom_of_the_slab": "Rh, by 0.03 Å", "adatom's_Bader_charge_e": 1.37, "adatom's_Hirshfeld_moment_muB": 0.0, "change_in_the_work_function_eV": -0.37, "atoms_around_the_adatom_A": "Mg 0.00 0.00 0.00; Rh -1.36 -1.03 -2.05; Rh 1.36 -1.04 -2.05; Rh 1.34 1.61 -1.72; Rh -1.34 1.61 -1.72; Rh 0.00 -2.69 -0.54; Rh 0.00 0.56 -3.72; Rh -2.67 -2.68 -0.55; Rh 2.67 -2.68 -0.55"}, "saddle along the step's foot": {"energy_over_the_terrace_site_eV": -0.085, "nearest_neighbours_A": "1 Rh at 2.50, 1 Rh at 2.66, 2 Rh at 2.87", "distance_beyond_the_edge's_row_A": 2.54, "height_over_the_edge's_row_A": 0.39, "most_displaced_atom_of_the_slab": "Rh, by 0.12 Å", "adatom's_Bader_charge_e": 1.31, "adatom's_Hirshfeld_moment_muB": 0.0, "change_in_the_work_function_eV": -0.42, "adatom's_rough_share_of_the_motion_along_the_path": 0.98, "atoms_around_the_adatom_A": "Mg 0.00 0.00 0.00; Rh 0.00 -0.83 -2.36; Rh 0.00 1.83 -1.93; Rh 1.33 -2.43 -0.75; Rh -1.33 -2.43 -0.75; Rh 2.67 -0.79 -2.23; Rh -2.68 -0.79 -2.23; Rh 2.66 1.82 -1.92; Rh -2.67 1.82 -1.92"}}, "clean_surface": {"work_function_eV": {"PBEsol": 5.1, "r²SCAN+rVV10": 5.05, "RPBE": 4.79}, "largest_Hirshfeld_moment_of_an_atom_muB": {"PBEsol": 0.0, "r²SCAN+rVV10": 0.63, "RPBE": 0.0}}, "free_atom": {"moment_muB": {"PBEsol": 0.0, "r²SCAN+rVV10": 0.0, "RPBE": 0.0}}, "notes_on_the_results": {"doubts": ["For the terrace site, saddle on the terrace, site at the brink, saddle of the descent by a hop, site at the step's foot, saddle along the step's foot and clean slab, the program warned in r²SCAN+rVV10 that it couldn't confirm the electronic state as the lowest.", "The clean slab is magnetic in r²SCAN+rVV10 (up to 0.63 μB on an atom), but not in PBEsol and RPBE. That magnetism may be an error of the functional, which its values then carry."]}, "run_times": ["r²SCAN+rVV10 relaxation of a bulk metal in the DFT code (1 atoms): 9 s on 8 vCPUs (AMD EPYC).", "r²SCAN+rVV10 relaxation of a clean slab (80 atoms): 2,379 s on 16 vCPUs (AMD EPYC).", "PBEsol relaxation of a bulk metal in the DFT code (1 atoms): 8 s on 8 vCPUs (AMD EPYC).", "PBEsol relaxation of a clean slab, 2 runs (80 atoms): 96 to 329 s each on 16 vCPUs (AMD EPYC).", "search for sites and paths on the learned potential PET-MAD-S v1.6.0 (81 atoms): 305 s on 8 vCPUs (Intel Xeon).", "PBEsol single points that steer the search in the DFT code, 4 runs (81 atoms): 14 to 17 s each on one H100.", "search for sites and paths on the learned potential PET-OMAD-S v1.0.0, corrected to the DFT points so far, 3 runs (81 atoms): 115 to 194 s each on 8 vCPUs (Intel Xeon).", "PBEsol points that settle a minimum, and its search for lower states, in the DFT code, 3 runs (81 atoms): 29 to 43 s each on one H100.", "PBEsol points that settle a saddle, and its search for lower states, in the DFT code, 3 runs (81 atoms): 32 to 34 s each on one H100.", "PBEsol single point of a clean slab, with the search for lower states, in the DFT code (80 atoms): 294 s on 16 vCPUs (AMD EPYC).", "PBEsol states of a free atom in the DFT code (1 atoms): 6 s on 8 vCPUs (AMD EPYC).", "PBEsol single points for the adatom's vibrations in the DFT code, 6 runs (81 atoms): 20 to 34 s each on one H100.", "r²SCAN+rVV10 single point of a clean slab, with the search for lower states, in the DFT code (80 atoms): 3,438 s on 16 vCPUs (AMD EPYC).", "r²SCAN+rVV10 states of a free atom in the DFT code (1 atoms): 36 s on 8 vCPUs (AMD EPYC).", "r²SCAN+rVV10 points that settle a minimum, and its search for lower states, in the DFT code, 3 runs (81 atoms): 71 to 179 s each on one H100.", "r²SCAN+rVV10 points that settle a saddle, and its search for lower states, in the DFT code, 3 runs (81 atoms): 131 to 199 s each on one H100.", "RPBE relaxation of a bulk metal in the DFT code (1 atoms): 8 s on 8 vCPUs (AMD EPYC).", "RPBE relaxation of a clean slab, 2 runs (80 atoms): 199 to 441 s each on 16 vCPUs (AMD EPYC).", "RPBE single point of a clean slab, with the search for lower states, in the DFT code (80 atoms): 369 s on 16 vCPUs (AMD EPYC).", "RPBE states of a free atom in the DFT code (1 atoms): 7 s on 8 vCPUs (AMD EPYC).", "RPBE points that settle a minimum, and its search for lower states, in the DFT code, 3 runs (81 atoms): 30 to 40 s each on one H100.", "RPBE points that settle a saddle, and its search for lower states, in the DFT code, 3 runs (81 atoms): 35 to 36 s each on one H100."]}